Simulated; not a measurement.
{"formula": "Tl2SnS3", "space_group": "C2/m", "property": "lattice thermal conductivity", "of": {"temperature_K": 300}, "method": {"name": "harmonic phonons by finite displacements in r²SCAN+rVV10", "program": "Our DFT code for the forces and phonopy 4.13 for the interpolation, with our own scripts for the force constants and sums", "known_error": "In our tests of r²SCAN, 11 of 136 crystals with a measured structure had an imaginary mode, and in 7 crystals whose lowest mode was at 20i to 73i cm⁻¹, VASP's lay within 9 cm⁻¹ of it."}, "notes": ["Wavevectors q are in the reciprocal axes of the conventional cell.", "The vibrations are calculated without spin–orbit coupling, which can shift them with such heavy atoms.", "The remaining notes are on the crystal's structure and ground state.", "A real form can lie above another if it is made at high pressure or temperature. DFT can also misrank two forms, as r²SCAN puts rutile above anatase, and hcp Co above bcc.", "Without spin–orbit coupling, a narrow gap in r²SCAN+rVV10 of a compound of Sb, Te, Hg or Tl can be too wide as well as too narrow.", "With spin–orbit coupling a gap in r²SCAN+rVV10 is usually too narrow, so it needn't be nearer the real one than the gap without."], "caution": "The crystal's structure or ground state is in some doubt; see the notes after the results.", "structure": {"cell": {"a": 22.97, "b": 3.851, "c": 7.376, "beta": 93.69}, "sites": [["Tl", "4i", 0.0076, 0, 0.2535], ["Tl", "4i", 0.1614, 0, 0.7854], ["Sn", "4i", 0.3496, 0, 0.7224], ["S", "4i", 0.2172, 0, 0.2815], ["S", "4i", 0.4099, 0, 0.4742], ["S", "4i", 0.4139, 0, 0.9874]], "relaxed_in": "r²SCAN+rVV10", "starting_structure": "a measured one from the Crystallography Open Database"}, "values": {"conductivity_W_per_m_K": null}, "ground_state": {"method": "r²SCAN+rVV10", "program": "our DFT code", "energy_above_hull_meV_per_atom": 18, "magnetic_order": "none"}, "notes_on_the_results": {"notes": ["No conductivity was calculated, since the Boltzmann equation needs every phonon to be real.", "There are imaginary modes at 1 of the 6 wavevectors that were calculated. The lowest calculated mode is 12i cm⁻¹ at q = (1/2, 1/2, 0). It has 100% of its kinetic energy on Tl, and moves the atoms mostly along c. Tl moves furthest. So the crystal would probably distort at 0 K, unless zero-point motion prevents it. Heat can make such a structure stable, which harmonic phonons can't show.", "The remaining notes are on the crystal's structure and ground state.", "The crystal lies 18 meV per atom above another structure of this formula, one from our own calculations in space group Pnma."]}, "run_times": {"this_property": ["Our DFT code, r²SCAN+rVV10 single point, 97 runs: from 9 s (12 atoms, 120 k-points) to 35 s (24 atoms, 60 k-points) on 16 vCPUs (AMD EPYC), summing to 36 min.", "Our DFT code, r²SCAN DFPT permittivity and Born charges with their ground state (12 atoms, 80 k-points, further k-points of its own for the field's response): 91 s on 16 vCPUs (AMD EPYC).", "phonopy, phonon spectrum and thermal properties from given force constants (12 atoms): 4 s on 4 vCPUs (AMD EPYC).", "phonopy, phonon density of states from given force constants (12 atoms): 2 s on 4 vCPUs (AMD EPYC).", "Together these used 10 vCPU-hours."]}}